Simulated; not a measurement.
{"formula": "SrCaCu2O4", "space_group": "I4/mmm", "property": "magnetic ordering temperature, exchange couplings and magnons", "method": {"name": "r²SCAN linear response, with a classical Monte Carlo", "program": "The DFT code and UppASD 6.0.2"}, "notes": ["The spins are turned slightly, with all the electrons free to relax, and the energy is mapped on E = −Σ J e·e over pairs of unit vectors, so a positive J favours parallel spins.", "The response leaves out the U with which the crystal was relaxed.", "The Curie–Weiss temperature is much rougher than an ordering temperature, and can have the wrong sign where couplings compete.", "A coupling's neighbours are the number of such pairs that an atom of its first site has, on average.", "With the same couplings, quantum spins S would have mean-field and Curie–Weiss temperatures (S + 1)/S times as large as these classical ones.", "The remaining notes are on the crystal's structure and ground state.", "In our tests on ten oxides and oxychlorides of divalent Cu, the gap in r²SCAN with a U missed measured ones by 0.4 eV on average, and was from 1.0 too narrow to 0.4 too wide.", "r²SCAN+U can choose the wrong magnetic order, or give one to a crystal that really has none."], "caution": "Some of these results are doubtful; see the notes after them.", "structure": {"cell": {"a": 5.501, "c": 6.604}, "sites": [["Sr", "2a", 0, 0, 0], ["Ca", "2b", 0, 0, 0.5], ["Cu", "4d", 0, 0.5, 0.25], ["O", "8f", 0.25, 0.25, 0.25]], "relaxed_in": "r²SCAN+U (U = 3 eV on Cu)", "starting_structure": "a calculated one from the Alexandria database"}, "values": {"neel_temperature_K": 230, "mean_field_temperature_K": 381, "curie_weiss_temperature_K": -369, "model_keeps_the_order": true, "magnon_bandwidth_meV": 550, "fastest_magnon_speed_km_per_s": 150, "slowest_magnon_speed_km_per_s": 34, "mean_spins_with_what_they_induce_μB": {"Cu": 0.57}, "chief_couplings": [{"pair": "Cu–Cu", "distance_Å": 3.3, "neighbours": 2, "spins": "opposed", "J_meV": -0.8}, {"pair": "Cu–Cu", "distance_Å": 3.89, "neighbours": 4, "spins": "opposed", "J_meV": -20.1}, {"pair": "Cu–Cu", "distance_Å": 5.5, "neighbours": 4, "spins": "parallel", "J_meV": 7.4}, {"pair": "Cu–Cu", "distance_Å": 7.78, "neighbours": 4, "spins": "parallel", "J_meV": -8.7}, {"pair": "Cu–Cu", "distance_Å": 8.7, "neighbours": 8, "spins": "opposed", "J_meV": -2.0}, {"pair": "Cu–Cu", "distance_Å": 11.0, "neighbours": 4, "spins": "parallel", "J_meV": 3.0}]}, "ground_state": {"method": "r²SCAN+U", "program": "dft", "energy_above_hull_meV_per_atom": 29, "magnetic_order": "antiferromagnetic"}, "notes_on_the_results": {"notes": ["In this calculation it is an insulator, with a gap of 0.43 eV. That is judged on a k-mesh, between whose points so narrow a gap may close.", "All of one atom's couplings add up to: Cu +98.4 meV. In such a sum each counts as positive where it favours this order. The model fades them out between 7 and 14 Å, and each sum is of the faded ones, though the chief couplings are given whole. In the model, parallel spins lie 97 meV per spin above this order, with the structure held.", "In the model this order is stable against every small turn, so no spiral, canting or other order lies lower.", "The magnons are from linear spin-wave theory without anisotropy. The highest magnons lie above this calculation's gap of about 0.43 eV, though the theory assumes that they lie far below the electrons' own excitations. So their bandwidth may be far too high.", "The response is on a k-mesh of 343 points, with a smearing of 0.05 eV.", "On Cu, r²SCAN's magnons are probably too high, as Sr₂CuO₂Cl₂'s are by nearly half.", "The remaining notes are on the crystal's structure and ground state.", "In rougher runs, whose k-points may differ, another magnetic order has nearly the lowest one's energy, and a gap in r²SCAN+U that is about 0.4 eV narrower."]}, "run_times": {"this_property": ["r²SCAN single point (8 atoms, 144 k-points, spin-polarised, light settings): 17 s on 4 vCPUs (AMD EPYC).", "r²SCAN single point with exchange couplings (8 atoms, 7×7×7 k-mesh, spin-polarised): 3.4 min on 4 vCPUs (Intel Xeon).", "UppASD, classical Heisenberg Monte Carlo temperature scan with the model's ground state and spin waves (2 spins and 236 couplings per cell, supercells of some thousands of spins): 2.1 min on 2 vCPUs (AMD EPYC).", "Together these used 19 vCPU-minutes."]}}